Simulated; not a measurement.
{"formula": "MnCo", "space_group": "P4/nmm", "property": "altermagnetism and spin splitting", "method": {"name": "r²SCAN", "program": "dft", "known_error": "Its classing of a given order agreed with a second analysis for all 137 antiferromagnets in our tests, so it is as sure as the calculated order and structure."}, "notes": ["These values belong to the calculated collinear order, which may well not be the real one, and another order would have others.", "In the calculated order, spins are parallel out to 2.55 Å, and opposed in all of the Mn–Mn pairs at 2.56 Å and in none of the Co–Mn pairs at 2.77 Å. The real crystal's pattern can be another.", "The remaining notes are on the crystal's structure and ground state.", "r²SCAN puts the magnetic metals Cr, Fe and Co too low in energy beside many of their compounds, so one that has been made can seem unstable, most of all where that element is among its competing phases.", "r²SCAN can give a metal moments that are too large, or that the real one lacks, and can choose the wrong order.", "r²SCAN's large moments on Mn made several metals' volumes over 5% too large in our tests."], "structure": {"origin_choice": 2, "cell": {"a": 2.913, "c": 5.8}, "sites": [["Mn", "2c", 0.25, 0.25, 0.1316], ["Co", "2c", 0.25, 0.25, 0.6099]], "relaxed_in": "r²SCAN", "starting_structure": "a calculated one from the Alexandria database"}, "values": {"is_altermagnet": false, "largest_spin_moment_within_a_sphere_μB": 3.47}, "ground_state": {"method": "r²SCAN", "program": "dft", "energy_above_hull_meV_per_atom": 63, "magnetic_order": "antiferromagnetic"}, "notes_on_the_results": {"notes": ["It isn't an altermagnet, since a translation takes one spin's atoms to the other's, which makes the two spins' bands the same at every k-point. None of the orders that were searched is one.", "The remaining notes are on the crystal's structure and ground state.", "The crystal's relaxation began in space group P-3m1 with 4 atoms in the primitive cell, and didn't keep that symmetry, though it ended within 0.03 Å of some that it had lacked."]}}